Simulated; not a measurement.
{"formula": "Ag2GeS3", "space_group": "Cmc2_1", "property": "point defect", "of": {"defect": "interstitial H"}, "method": {"name": "r²SCAN supercell at one k-point, searched from several starting structures in PBEsol, corrected for its size, and set against HSE06's band edges", "program": "VASP 6.6.1, with our DFT code for the band edges and the permittivity, and pydefect 0.10.1 for the correction", "known_error": "Hydrogen's levels were 0.07 eV from measured ones on average in eight semiconductors; formation energies were 0.5 eV off for Schottky and Frenkel pairs, nearly all in halides, and a like calculation of neutral oxygen vacancies was 0.8 eV off."}, "notes": ["Charges from +1 to −1 were calculated, in a supercell of 48 atoms whose images lie 9.5 Å apart. There, at one mean-value k-point, away from Γ, VASP relaxed 13 defect structures with PBEsol, and then, with r²SCAN, the best at each charge that the defect held. A relaxation stops, often at its first step in the second functional, once it is predicted to gain under 4 meV more in the first or 8 meV in the second, and that gain is counted. One that runs out of steps may have up to 50 meV left. The size correction (after Kumagai and Oba) uses a static permittivity of 9.7 to 11.6 by axis.", "H₂ is taken as no richer than at 1000 K and 1 bar, and all else is at 0 K. Steam and hydrogen's other gaseous compounds are counted only as solids at 0 K, so in a crystal that hydrogen reduces easily the true formation energy is higher.", "Only its likeliest places were calculated, so a lower one may have been missed. Only the nearest neighbours are listed, so longer bonds may be left out.", "The remaining notes are on the crystal's structure and ground state.", "r²SCAN puts Cu's and Ag's filled d levels too high, so such a compound's gap is typically 0.6 to 1.1 eV too narrow, and can close."], "caution": "Some of these results are doubtful; see the notes after them.", "structure": {"cell": {"a": 11.814, "b": 7.04, "c": 6.451}, "sites": [["Ag", "8b", 0.1549, 0.1475, 0], ["Ge", "4a", 0, 0.3407, 0.4713], ["S", "4a", 0, 0.3592, 0.8348], ["S", "8b", 0.1565, 0.1956, 0.3889]], "relaxed_in": "r²SCAN", "starting_structure": "a calculated one from the Materials Project"}, "values": {"host_band_gap_eV": 1.64, "stable_charges": [1, -1], "transition_levels": [{"charges": "+1/-1", "above_valence_band_eV": 1.23, "below_conduction_band_eV": 0.4}], "formation_energy_with_fermi_level_at_valence_band_top_eV": {"+1": 0.25, "0": 1.69, "-1": 2.71}, "formation_energy_with_fermi_level_in_mid_gap_eV": 1.07, "growth_for_these_energies": {"favours_the_defect": "most", "chemical_potentials_from_elements_at_0_K_eV": {"H": -0.71}, "in_equilibrium_with": ["H₂ gas at 1000 K and 1 bar"]}}, "ground_state": {"method": "r²SCAN", "program": "our DFT code", "energy_above_hull_meV_per_atom": 5, "magnetic_order": "none"}, "notes_on_the_results": {"notes": ["Aligned by the mean electrostatic potential, HSE06's valence-band top lies 0.50 eV below r²SCAN's, and its conduction-band bottom 0.21 eV above r²SCAN's, whose gap is 0.93 eV with the supercell's settings. Unless it is said below, a deep level stays put while those edges move, so its depth changes by that edge's shift.", "The level (+1/−1) takes more than one electron at once (negative U), and there the charge 0 lies 0.20 eV higher.", "At a charge of +1, it has 1 S at 1.37 Å, and one Ag atom has moved 0.8 Å away from it. At a charge of −1, it has 1 Ge at 1.56 Å, and one Ge atom has moved 1.1 Å towards it.", "At a charge of −1 the defect can capture a hole from the valence-band top, which frees 1.03 eV. Its luminescence isn't settled, since with the atoms held the charge of 0 didn't stay on the defect, so these numbers are only for information. The atoms then rearrange, by 16.7 amu^½ Å in mass-weighted distance, and give 0.59 eV to phonons, so the emission peaks at 0.44 eV. Of that relaxation, 0.05 eV is the correction for the cell's size, mostly for the ions' polarisation beyond it. The motion and its forces are only those within the cell. An atom moves by 1.5 Å or more, so that distance is too long if a like site lies nearer. By the forces that set off that motion, the phonons' mean energy is 22 meV, and so the Huang–Rhys factor is 27. That makes the band 0.27 eV wide at half its height in the cold, and 0.42 eV at 300 K. The two states' parabolas cross 0.08 eV up, which is the classical barrier to capture without light. Any error in HSE06's gap passes into these energies. This capture is at the level (0/−1), 1.03 eV above the valence-band top and 0.61 eV below the conduction-band bottom. That isn't among the levels above, since the state at a charge of 0 misses being stable by 0.20 eV where it comes nearest. In that state, with one unpaired electron and 61% of the atoms' spin on one Ge and two S, it has 1 S at 1.36 Å, and one Ag atom has moved 0.8 Å away from it.", "These further numbers aren't settled. At a charge of 0 the search for a trapped electron found one that is bound by 0.25 eV, but only 24% of it lies on its leading atom. The distortion that traps the electron costs 0.53 eV, so that its light would peak at 0.85 eV.", "The remaining notes are on the crystal's structure and ground state.", "The crystal lies 5 meV per atom above another structure of this formula, one from our own calculations in space group Cc."]}, "run_times": {"this_property": ["Our DFT code, r²SCAN single point (12 atoms, 36 k-points): 9 s on 4 vCPUs (AMD EPYC).", "Our DFT code, HSE06 single point with band energies (12 atoms, 64 k-points, bands at 1 k-point): 72 s on 16 vCPUs (AMD EPYC).", "Our DFT code, r²SCAN single point with band energies (12 atoms, 105 k-points, bands at 4 k-points): 18 s on 4 vCPUs (AMD EPYC).", "Our DFT code, r²SCAN DFPT Γ-point phonons, permittivity and Born charges with their ground state (12 atoms, 96 k-points, further k-points of its own for the field's response): 1.7 min on 16 vCPUs (AMD EPYC).", "pydefect, finite-size charge corrections, 18 runs: 2 to 3 s each on 4 vCPUs (Intel Xeon), summing to 38 s.", "Its runs, timed or not, include those on the perfect crystal, and any on an element, but not those behind its hull of competing phases."]}}